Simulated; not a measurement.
{"material": "WSeS on GaSe", "family": "stacked monolayers of unlike semiconductors", "design": {"first": "GaSe", "second": "WSeS"}, "what": "The band offsets of one monolayer on another. The barrier for an electron is the second sheet's conduction edge less the first's, and for a hole the first's valence edge less the second's. Where a sheet's two faces are of different elements, the one named last faces the other sheet. A polar sheet's free structure may be given either way up. No sheet's stability was tested. Structures are Cartesian, in Å.", "method": "Each free sheet is relaxed in r²SCAN+rVV10 within its structure type, after a rough relaxation in PBEsol. Its band edges against the vacuum are HSE06's, with r²SCAN's shift by spin–orbit coupling. A slightly strained common cell, relaxed in r²SCAN+rVV10, adds the dipole that joining makes. It stands for a twisted or incommensurate stack, on which the spacing and binding depend. The sheets' mixing of states and screening of each other are left out, as are excitons, and an alloy is one ordered cell. All is in VASP, without spin polarisation.", "check_against_measurements": {"summary": "No barrier for electrons was scored against a measurement in this family. Five between dichalcogenides of Mo, W or Pt were missed by 0.07 eV on average (Baranowski 2017, Li 2021, Catanzaro 2023, Zhao 2024, Zhang 2025). The one that was found for another sheet, from MoS₂ into BN, is converted from two measurements for holes that disagree (Xing 2020, Huberich 2026), and the calculation is 1.3 eV under their mean. The barrier for holes failed its check, mostly through doubtful measurements that it missed by up to 2.8 eV, as from WSe₂ into SnS₂ (Zribi 2019). It was 0.4 to 0.5 eV too small into BN from three dichalcogenides (Ulstrup 2019, Sushko 2020, Magorrian 2022), and 0.4 too large from MoSe₂ into PbI₂ (Xiao 2020). From WS₂ into GaS it is 0.97 eV, against 0.58 for stoichiometric GaS and 0.92 for a sulphur-poor film (Lu 2021). The least change below is a guess from those misses. No binding energy was checked.", "properties": {"barrier for electrons": {"bar": "unchecked", "least_change_taken_as_resolved": "0.6 eV"}}, "failed": {"barrier for holes": "an error in a change of 1.12 eV, against a bar of 0.35 and 1.07 for predicting no change, mostly through three doubtful measurements among nine"}}, "caution": "Some of these results are doubtful; see the notes after them.", "first": {"name": "GaSe", "formula": "GaSe", "structure_type": "like GaSe, with pairs of bonded cations", "edges_against_the_facing_vacuum_eV": {"r2SCAN": {"valence": -6.069, "conduction": -3.491}, "HSE06": {"valence": -6.356, "conduction": -3.353}, "HSE06_with_spin_orbit_shift": {"valence": -6.333, "conduction": -3.35}}, "edges_in_this_cell's_zone": ["0.28 Å⁻¹ from Γ", "Γ"], "gap_eV": 2.983, "least_direct_gap_eV": 3.05, "vacuum_rise_from_far_to_facing_side_eV": 0.0, "before_relaxing": {"symbols": ["Se", "Ga", "Ga", "Se"], "cell": [[3.7268, 0.0, 0.0], [-1.8634, 3.227503, 0.0], [0.0, 0.0, 18.655148]], "positions": [[0.0, 2.151669, 7.0], [0.0, 0.0, 8.107574], [0.0, 0.0, 10.547574], [0.0, 2.151669, 11.655148]]}, "relaxed": {"symbols": ["Se", "Ga", "Ga", "Se"], "cell": [[3.751026, 0.0, 0.0], [-1.875513, 3.248484, 0.0], [0.0, 0.0, 18.760122]], "positions": [[-0.0, 2.165656, 7.0], [-0.0, 0.0, 8.164081], [-0.0, 0.0, 10.596041], [-0.0, 2.165656, 11.760122]]}}, "second": {"name": "WSeS", "formula": "WSeS", "structure_type": "trigonal prisms, like MoS₂", "edges_against_the_facing_vacuum_eV": {"r2SCAN": {"valence": -5.966, "conduction": -4.127}, "HSE06": {"valence": -6.168, "conduction": -3.981}, "HSE06_with_spin_orbit_shift": {"valence": -5.938, "conduction": -4.034}}, "edges_in_this_cell's_zone": ["K", "K"], "gap_eV": 1.904, "least_direct_gap_eV": 1.904, "vacuum_rise_from_far_to_facing_side_eV": 0.709, "before_relaxing": {"symbols": ["S", "W", "Se"], "cell": [[3.1702, 0.0, 0.0], [-1.5851, 2.745474, 0.0], [0.0, 0.0, 17.387262]], "positions": [[0.0, 1.830316, 7.0], [0.0, 0.0, 8.583144], [0.0, 1.830316, 10.387262]]}, "relaxed": {"symbols": ["S", "W", "Se"], "cell": [[3.237731, 0.0, 0.0], [-1.618866, 2.803957, 0.0], [0.0, 0.0, 17.230382]], "positions": [[-0.0, 1.869305, 7.0], [-0.0, 0.0, 8.529773], [-0.0, 1.869305, 10.230382]]}}, "alignment": "type I, with both carriers lowest in WSeS", "barriers_from_first_into_second_eV": {"electron": -0.635, "hole": -0.445}, "stack": {"principal_strains": [[-0.0017, -0.0017], [0.0017, 0.0017]], "spacing_A": 3.491, "rigid_binding_meV_per_A2": 14.7, "rise_of_second_sheet_by_the_dipole_eV": 0.05, "before_relaxing": {"symbols": ["Se", "Ga", "Ga", "Se", "Se", "Ga", "Ga", "Se", "Se", "Ga", "Ga", "Se", "S", "W", "Se", "S", "W", "Se", "S", "W", "Se", "S", "W", "Se"], "cell": [[6.486224, 0.0, 0.0], [-3.243111, 5.617234, 0.0], [0.0, 0.0, 25.329504]], "positions": [[2.162075, 3.744823, 7.0], [0.0, 3.744823, 8.164081], [0.0, 3.744823, 10.596041], [2.162075, 3.744823, 11.760122], [2.162075, 0.0, 7.0], [0.0, 0.0, 8.164081], [0.0, 0.0, 10.596041], [2.162075, 0.0, 11.760122], [-1.081037, 1.872411, 7.0], [3.243112, 1.872411, 8.164081], [3.243112, 1.872411, 10.596041], [-1.081037, 1.872411, 11.760122], [0.31, 2.042411, 15.099122], [-1.311556, 2.978617, 16.628895], [0.31, 2.042411, 18.329504], [3.553112, 2.042411, 15.099122], [1.931556, 2.978617, 16.628895], [3.553112, 2.042411, 18.329504], [-1.311555, 4.851028, 15.099122], [0.31, 0.17, 16.628895], [-1.311555, 4.851028, 18.329504], [1.931557, 4.851028, 15.099122], [3.553112, 0.17, 16.628895], [1.931557, 4.851028, 18.329504]]}, "relaxed": {"symbols": ["Se", "Ga", "Ga", "Se", "Se", "Ga", "Ga", "Se", "Se", "Ga", "Ga", "Se", "S", "W", "Se", "S", "W", "Se", "S", "W", "Se", "S", "W", "Se"], "cell": [[6.486224, 0.0, 0.0], [-3.243111, 5.617234, 0.0], [0.0, 0.0, 25.481819]], "positions": [[2.161783, 3.744887, 7.00009], [-0.000173, 3.744757, 8.165747], [4.4e-05, 3.74453, 10.598379], [2.162748, 3.741533, 11.764104], [2.161833, -0.000208, 7.000202], [-0.000207, -7.5e-05, 8.165769], [-0.000249, 0.00014, 10.598468], [2.163327, 0.003446, 11.761242], [5.405319, 1.872353, 7.0], [3.243166, 1.872442, 8.16645], [3.242991, 1.872465, 10.596802], [5.403087, 1.872237, 11.765541], [0.312286, 2.043153, 15.25283], [-1.311532, 2.977471, 16.782262], [0.310712, 2.042597, 18.481222], [3.551877, 2.042567, 15.250794], [1.931797, 2.979094, 16.781881], [3.55371, 2.042606, 18.480975], [-1.312587, 4.847519, 15.258015], [0.310149, 0.170062, 16.782332], [-1.310982, 4.851201, 18.481819], [1.930441, 4.853667, 15.255007], [3.552525, 0.17004, 16.782272], [1.932174, 4.851441, 18.481456]]}}, "notes_on_the_results": {"warnings": ["One barrier is too near zero for this method to settle the type of alignment."]}, "run_times": ["r²SCAN+rVV10 relaxation of a free sheet in VASP, on 9×9 k-points (4 atoms): 320 s on 16 vCPUs (AMD EPYC).", "r²SCAN and HSE06 bands of a free sheet in VASP, on 12×12 k-points (4 atoms): 232 s on 16 vCPUs (AMD EPYC).", "r²SCAN bands of a free sheet with spin–orbit coupling in VASP, on 24×24 k-points (4 atoms): 278 s on 16 vCPUs (AMD EPYC).", "r²SCAN+rVV10 relaxation of a free sheet in VASP, on 10×10 k-points (3 atoms): 328 s on 16 vCPUs (Intel Xeon).", "r²SCAN and HSE06 bands of a free sheet in VASP, on 18×18 k-points (3 atoms): 591 s on 16 vCPUs (AMD EPYC).", "r²SCAN bands of a free sheet with spin–orbit coupling in VASP, on 36×36 k-points (3 atoms): 524 s on 16 vCPUs (AMD EPYC).", "r²SCAN+rVV10 search for the stack's spacing in VASP, on 4×4 k-points (24 atoms): 636 s on 16 vCPUs (Intel Xeon).", "r²SCAN+rVV10 relaxation of the stack in VASP, on 4×4 k-points (24 atoms): 552 s on 16 vCPUs (AMD EPYC).", "r²SCAN+rVV10 energy and dipole of the stack in VASP, on 4×4 k-points (24 atoms): 516 s on 16 vCPUs (Intel Xeon).", "r²SCAN+rVV10 energy and dipole of the stack's lower sheet in VASP, on 4×4 k-points (12 atoms): 317 s on 16 vCPUs (Intel Xeon).", "r²SCAN+rVV10 energy and dipole of the stack's upper sheet in VASP, on 4×4 k-points (12 atoms): 267 s on 16 vCPUs (Intel Xeon)."]}